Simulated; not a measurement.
{"formula": "PdPt3", "space_group": "I4/mmm", "property": "band gap", "method": {"name": "HSE06, without phonons or spin–orbit coupling", "program": "dft", "known_error": "In our tests HSE06 closed several narrow gaps, of up to 0.3 eV, and an optical one of 0.75 eV. A zero can also be false where the real crystal has a lower symmetry."}, "caution": "The crystal's structure or ground state is in some doubt; see the notes after the results.", "values": {"band_gap_eV": 0.0}, "structure": {"cell": {"a": 3.936, "c": 7.845}, "sites": [["Pd", "2a", 0, 0, 0], ["Pt", "2b", 0, 0, 0.5], ["Pt", "4d", 0, 0.5, 0.25]], "relaxed_in": "r²SCAN", "starting_structure": "a calculated one from the Materials Project"}, "ground_state": {"method": "r²SCAN", "program": "dft", "energy_above_hull_meV_per_atom": 0, "band_gap_eV": 0.0, "band_gap_with_spin_orbit_eV": 0.0, "magnetic_order": "ferromagnetic"}, "notes_on_the_results": {"notes": ["Neither spin has a gap at the Fermi level in HSE06.", "The remaining notes are on the crystal's structure and ground state.", "DFT often gives a metal weak moments that the real one lacks, so this one's may not be real.", "The moments vanish in a run with spin–orbit coupling, so the magnetic order that is given may exist only without it."]}, "run_times": {"this_property": ["HSE06 single point with band energies (4 atoms, 245 k-points, bands at 10 k-points, spin-polarised): 2.0 h on 16 vCPUs (AMD EPYC).", "HSE06 single point (4 atoms, 245 k-points, spin-polarised): 23 min on 16 vCPUs (AMD EPYC).", "Together these used 38 vCPU-hours."]}}